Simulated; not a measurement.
{"formula": "LaCuOS", "space_group": "P4/nmm", "property": "relaxed structure and ground state", "method": {"name": "HSEsol", "program": "dft", "in_general": "The crystal is relaxed with density functional theory in a plane-wave PAW code, using HSEsol, a hybrid of PBEsol with a quarter of exact exchange at short range, with spin. DFT starts from a learned potential's guess (PET-MAD or PET-OMat) where that lies near the starting structure, and from the starting structure too where the guess goes far. A few collinear magnetic orders are tried wherever a moment survives, and the relaxation keeps the starting symmetry unless such an order lowers it. All this is at 0 K, for perfectly ordered crystals, without zero-point energy, spin–orbit coupling, a Hubbard U or long-range dispersion forces. Here r²SCAN relaxes each crystal first and searches its magnetic orders. HSEsol then relaxes it again on a coarser k-mesh, and its energy is corrected to the usual mesh by the change that r²SCAN shows between the two. In HSE06, where we tested it, that leaves an error of about 2 meV per atom in an insulator, and up to 20 in a metal. Where both functionals give a crystal no moments and a gap of over 0.15 eV, and r²SCAN shows that the coarser mesh displaces its structure, that is corrected in the same way.", "caveats": ["HSEsol keeps HSE06's screening length, which HSE06's authors chose partly by its agreement with 13 solids' measured band gaps, and this crystal may have been among them."]}, "values": {"volume_Å3_per_atom": 16.41, "density_g_per_cm3": 6.34, "formation_energy_eV_per_atom": -2.276, "band_gap_eV": 2.84, "least_direct_gap_eV": 2.84, "magnetic_order": "none"}, "structure": {"origin_choice": 2, "cell": {"a": 3.945, "c": 8.432}, "sites": [["La", "2c", 0.25, 0.25, 0.3517], ["Cu", "2a", 0.75, 0.25, 0], ["O", "2b", 0.75, 0.25, 0.5], ["S", "2c", 0.25, 0.25, 0.8392]], "relaxed_in": "HSEsol", "starting_structure": "a measured one from the Crystallography Open Database", "before_relaxation": {"space_group": "P4/nmm", "origin_choice": 2, "cell": {"a": 3.996, "c": 8.517}, "sites": [["La", "2c", 0.25, 0.25, 0.3522], ["Cu", "2a", 0.75, 0.25, 0], ["O", "2b", 0.75, 0.25, 0.5], ["S", "2c", 0.25, 0.25, 0.839]]}}, "measured": ["Measured at an unlisted temperature: a = 3.996 Å and c = 8.517 Å (Ueda and Hosono, Thin Solid Films 411, 115, 2002; COD 1532334). The relaxed volume is 3.5% smaller. In the measured cell, the relaxed fractional coordinates put every atom within 0.01 Å of its measured place."], "notes_on_the_results": {"notes": ["Relaxed LaCuOS: space group P4/nmm, 8 atoms in the primitive cell, 16.41 Å³ per atom, 6.34 g/cm³", "Neighbours: La has 4 O at 2.34 Å and 4 S at 3.22 Å. Cu has 4 S at 2.39 Å and 4 Cu at 2.79 Å [CuS₄ tetrahedron]. O has 4 La at 2.34 Å. S has 4 Cu at 2.39 Å and 4 La at 3.22 Å. The shortest La–Cu distance is 3.56 Å and La–La 3.75 Å.", "Formation energy: −2.276 eV per atom, from double hcp La (space group P6_3/mmc), fcc Cu (space group Fm-3m), O₂ molecules and orthorhombic S₈ (space group Fddd).", "Magnetism: no moments.", "r²SCAN had relaxed the crystal to 16.90 Å³ per atom.", "Band gap (HSEsol): 2.84 eV, direct, at Γ. On this structure r²SCAN's gap is 1.96 eV, and direct."]}, "run_times": {"this_calculation": ["r²SCAN single point, 4 runs (8 atoms): from 4 s (75 k-points) to 8 s (294 k-points) on 4 vCPUs, summing to 25 s.", "r²SCAN relaxation (8 atoms, 64 k-points, 5 steps): 8 s on 4 vCPUs (Intel Xeon).", "HSEsol relaxation (8 atoms, 75 k-points, 7 steps): 2.7 min on 16 vCPUs (AMD EPYC).", "r²SCAN single point with band energies, 2 runs (8 atoms, 64 k-points): 9 s (bands at 3 k-points) and 10 s (bands at 63 k-points) on 4 vCPUs (Intel Xeon).", "HSEsol single point (8 atoms, 64 k-points): 24 s on 16 vCPUs (Intel Xeon).", "Together these used 53 vCPU-minutes."]}}